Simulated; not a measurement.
{"formula": "Zr3Co2CuAl3", "space_group": "P-62m", "property": "surface energy and work function", "of": {"face": "(1 0 -1 0)", "terminations": ["ZrCuAl, with Al at 1.57 Å beneath it as cut", "Al, with Co at 0.46 Å beneath it as cut"]}, "method": {"name": "r²SCAN on a slab", "program": "dft", "known_error": "In our r²SCAN tests on four faces of Fe and Ni, work functions were 0.25 to 1.0 eV too low, and Fe's mean surface energy matched measurement; other magnets' are untested."}, "notes": ["The slab was started in the crystal's magnetic order, and no other was tried at the face.", "The surface stress is rough: in our test on one face of a metal, it went from 0.8 to 1.9 N/m with the mesh and the thickness.", "The moments are sizes, for each element's outermost atoms, however deep those lie. Each is within a sphere whose radius is about 0.4 of its atom's shortest bond, so a change in that bond at the face changes the value by that alone.", "The slab's two sides differ, so its energy and stress are their means, and any pair of numbers is in the order of the terminations.", "The slab is bare and stoichiometric. A learned potential (PET-OMat) chose its cut and starting positions, from which r²SCAN relaxed it, with its middle held. A reconstruction may have been missed, and no other thickness was tried.", "The remaining notes are on the crystal's structure and ground state.", "r²SCAN can give a metal moments that are too large, or that the real one lacks, and can choose the wrong order."], "structure": {"cell": {"a": 7.062, "c": 3.348}, "sites": [["Zr", "3f", 0.4072, 0, 0], ["Co", "2d", "1/3", "2/3", 0.5], ["Cu", "1a", 0, 0, 0], ["Al", "3g", 0.7426, 0, 0.5]], "relaxed_in": "r²SCAN", "starting_structure": "a calculated one from the Open Quantum Materials Database", "slab": {"atoms": 18, "thickness_A": 12.2, "surface_cell": {"a": 3.35, "b": 7.06, "gamma": 90.0}}}, "values": {"mean_surface_energy_J_per_m2": 2.12, "work_function_eV": [4.36, 4.36], "mean_tensile_surface_stress_averaged_over_directions_N_per_m": 1.7, "outer_atoms_move_out_from_slab_middle_A": [{"Cu": 0.01, "Al": -0.01, "Zr": -0.2}, {"Al": -0.03}], "moment_within_spheres_of_topmost_atoms_μB": [{"Co": 0.94}, {"Co": 1.52}], "their_moment_within_spheres_in_the_crystal_μB": [{"Co": 1.22}, {"Co": 1.22}]}, "ground_state": {"method": "r²SCAN", "program": "dft", "energy_above_hull_meV_per_atom": 0, "magnetic_order": "antiferromagnetic"}, "notes_on_the_results": {"notes": ["The cut breaks 16.9 Zr–Al (3.02 Å), 8.5 Cu–Al (2.47 Å), 8.5 Zr–Co (2.72 Å), 4.2 Co–Al (2.66 Å) and 4.2 Zr–Cu (2.88 Å) bonds per nm², for the two new faces together.", "Another cut of this face gives 2.27 J/m²."]}, "run_times": {"this_property": ["The learned potential PET-OMat, first guess at the structure, which DFT may not use (9 atoms): 10 s on 4 vCPUs (AMD EPYC).", "The learned potential PET-OMat, screening and relaxations of candidate slabs, 3 runs (at most 96 atoms): from 53 s (1 face) to 3.4 min (9 faces) on 16 vCPUs (AMD EPYC), summing to 5.4 min.", "r²SCAN relaxation in a fixed cell, 5 runs (spin-polarised, cell with vacuum): from 2.6 min (27 atoms, 33 k-points, 6 steps) to 4.8 min (45 atoms, 25 k-points, 6 steps) on 16 vCPUs, summing to 19 min.", "r²SCAN single point, 9 runs (spin-polarised): from 84 s (9 atoms, 1,496 k-points) to 7.5 min (45 atoms, 49 k-points, cell with vacuum) on 16 vCPUs, summing to 28 min.", "Together these used 14 vCPU-hours.", "These runs were for 5 cuts of its faces together."]}}